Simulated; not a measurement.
{"formula": "C14H28MnN6O4S2", "space_group": "P-1", "property": "relaxed structure and formation energy", "method": {"name": "r²SCAN+rVV10", "program": "dft", "known_error": "On molecular and organic crystals with hydrogen in our tests, none with a Hubbard U, it put 14 formation energies 0.1 eV per atom below their measured enthalpies, and made volumes 5% too small, on average. Its competing phases and elements may have used any of our builds. Put on one zero, their energies agreed within 0.13 meV per atom in nine of ten, but about one magnetic run in fifty ended in another state."}, "notes": ["DFT took every step of the relaxation. No distortion of lower symmetry was looked for, except any that an order of spins or orbitals brings, so the crystal may be unstable against one.", "The hull is built from a list of measured and predicted phases of these elements, in the same method. Most of those were relaxed by a learned potential and then loosely by DFT, which in a few left the potential's cell as it was.", "In our tests the cohesive energies of 22 transition metals missed by 0.4 eV per atom on average, and a compound carries its elements' errors in proportion.", "The formation energy leaves out zero-point energy, which matters with so much hydrogen.", "The cohesive energy is relative to free atoms, and not to free molecules.", "An organic compound can lie far above the hull and still keep, since its bonds change only over high barriers.", "The groups are judged by their atoms' distances, and leave out bonds to metals.", "A label such as N1 counts that element's sites, in the structure's order.", "Our list of phases has no other structure of this formula, so none was compared.", "Without a U, the gap in r²SCAN+rVV10 of a compound with moments on an open d shell can be several times too narrow.", "r²SCAN+rVV10 can choose the wrong magnetic order, or give one to a crystal that really has none."], "caution": "Some of these results are doubtful; see the notes after them.", "structure": {"cell": {"a": 6.981, "b": 9.315, "c": 9.637, "alpha": 80.36, "beta": 66.6, "gamma": 63.79}, "sites": [["N", "2i", 0.2314, 0.8562, 0.379], ["N", "2i", 0.2532, 0.3719, 0.8924], ["N", "2i", 0.2953, 0.8478, 0.8227], ["H", "2i", 0.0425, 0.4447, 0.7657], ["H", "2i", 0.0638, 0.7145, 0.5134], ["H", "2i", 0.0476, 0.7987, 0.2946], ["H", "2i", 0.1161, 0.5936, 0.7981], ["H", "2i", 0.3212, 0.438, 0.6648], ["H", "2i", 0.3377, 0.6652, 0.5195], ["H", "2i", 0.2783, 0.1816, 0.0358], ["H", "2i", 0.1, 0.8381, 0.6146], ["H", "2i", 0.2878, 0.0222, 0.4616], ["H", "2i", 0.2753, 0.5383, -0.0008], ["H", "2i", 0.5289, 0.4289, 0.8492], ["H", "2i", 0.5376, 0.8507, 0.3734], ["H", "2i", 0.4008, 1.0015, 0.2615], ["H", "2i", 0.5539, 0.6669, -0.0249], ["Mn", "1a", 0, 0, 0], ["C", "2i", 0.1542, 0.8649, 0.2705], ["C", "2i", 0.178, 0.4672, 0.7734], ["C", "2i", 0.1796, 0.7629, 0.5141], ["C", "2i", 0.2077, 0.2454, 0.9485], ["C", "2i", 0.373, 0.9375, 0.3676], ["C", "2i", 0.3835, 0.4203, 0.9454], ["C", "2i", 0.4649, 0.7556, 0.7365], ["O", "2i", 0.0944, 0.2003, 0.9077], ["O", "2i", 0.1956, 0.9403, 0.1508], ["S", "2i", 0.3012, 0.3729, 0.3805]], "relaxed_in": "r²SCAN+rVV10", "before_relaxation": {"source": "a measured one from the Crystallography Open Database", "space_group": "P-1", "cell": {"a": 7.273, "b": 9.549, "c": 9.68, "alpha": 82.12, "beta": 68.9, "gamma": 67.62}, "sites": [["N", "2i", 0.2217, 0.8555, 0.3779], ["N", "2i", 0.2476, 0.3655, 0.8874], ["N", "2i", 0.2924, 0.8512, 0.8354], ["H", "2i", 0.0175, 0.4855, 0.8073], ["H", "2i", 0.0396, 0.7803, 0.5552], ["H", "2i", 0.0619, 0.8115, 0.2802], ["H", "2i", 0.2174, 0.5315, 0.7397], ["H", "2i", 0.22, 0.3817, 0.6885], ["H", "2i", 0.2436, 0.6508, 0.4651], ["H", "2i", 0.2577, 0.1935, 0.0223], ["H", "2i", 0.2589, 0.7579, 0.5662], ["H", "2i", 0.2708, 0.0477, 0.3766], ["H", "2i", 0.3067, 0.445, 0.0401], ["H", "2i", 0.3928, 0.5071, 0.8809], ["H", "2i", 0.3952, 0.9156, 0.4611], ["H", "2i", 0.4736, 0.9166, 0.2876], ["H", "2i", 0.4886, 0.6591, 0.0772], ["Mn", "1a", 0, 0, 0], ["C", "2i", 0.1424, 0.8698, 0.2728], ["C", "2i", 0.169, 0.448, 0.7709], ["C", "2i", 0.188, 0.7524, 0.5016], ["C", "2i", 0.2018, 0.2444, 0.9492], ["C", "2i", 0.3514, 0.9412, 0.3756], ["C", "2i", 0.3754, 0.4192, 0.937], ["C", "2i", 0.4467, 0.7706, 0.7567], ["O", "2i", 0.0911, 0.1965, 0.9156], ["O", "2i", 0.1661, 0.9549, 0.1637], ["S", "2i", 0.3312, 0.3467, 0.3574]]}}, "values": {"formation_energy_eV_per_atom": -0.298, "energy_above_hull_meV_per_atom": 161, "cohesive_energy_eV_per_atom": 4.35, "band_gap_eV": 2.91, "gap_is_direct": false, "least_direct_gap_eV": 3.04, "density_g_per_cm3": 1.49, "volume_Å3_per_atom": 9.38, "magnetic_order": "ferromagnetic", "kind_of_order_is_decided_in_this_method": false, "net_moment_μB_per_formula_unit": 5.0, "covalent_groups_of_non_metals_per_formula_unit": {"C3H7NO": 4, "CNS": 2}, "dimensions_of_bonding": 0, "is_polar": false, "nearest_neighbours_Å": {"H–C": 1.09, "N–C": 1.18, "C–O": 1.24, "C–S": 1.62, "N–Mn": 2.15}, "neighbours": {"N1 and N2": "3 C at 1.33 to 1.45 Å", "N3": "1 C at 1.18 Å and 1 Mn at 2.15 Å (C–N–Mn 173°)", "H1, H2, H3, H4, H5, H6, H7, H8, H9, H10, H11, H12, H13 and H14": "1 C at 1.09 to 1.10 Å", "Mn": "2 N at 2.15 Å and 4 O (2 at 2.18 and 2 at 2.22 Å) [MnN₂O₄ octahedron]", "C1 and C4": "1 H at 1.10 Å, 1 O at 1.24 Å and 1 N at 1.33 Å (O–C–N 124 to 125°)", "C2, C3, C5 and C6": "3 H at 1.09 Å and 1 N at 1.45 Å", "C7": "1 N at 1.18 Å and 1 S at 1.62 Å (N–C–S 179°)", "O1 and O2": "1 C at 1.24 Å and 1 Mn at 2.18 to 2.22 Å (C–O–Mn 123 to 126°)", "S": "1 C at 1.62 Å"}, "lowest_mixture_of_other_formulas": [{"formula": "NH3·H2O", "space_group": "Pbca", "share_of_atoms": 0.509, "formation_energy_eV_per_atom": -0.675}, {"formula": "C", "share_of_atoms": 0.255}, {"formula": "(NH4)2S", "space_group": "Fm-3m", "share_of_atoms": 0.2, "formation_energy_eV_per_atom": -0.377, "structure_is_from": "OQMD"}, {"formula": "MnS", "space_group": "F-43m", "share_of_atoms": 0.036, "formation_energy_eV_per_atom": -1.103, "structure_is_from": "the Materials Project"}], "energy_above_that_mixture_meV_per_atom": 161}, "measured": ["The calculation began from the structure of COD 8100359 (Zhao et al., Zeitschrift für Kristallographie - New Crystal Structures 218, 157, 2003)."], "notes_on_the_results": {"notes": ["Another state ties with parallel spins, which are shown by convention.", "The lowest orders that were compared lie within 1 meV per magnetic atom of each other, so in this method the crystal would order only below about 10 K, if at all, unless other pairs of spins couple more strongly.", "Its volume ends 11% smaller than in the measured structure from which it began. The calculation leaves out thermal and zero-point expansion.", "The strongest bonds, judged by their lengths, form separate MnC₁₄O₄N₆H₂₈S₂ groups, and the shortest contact between those is H–H at 2.22 Å. Between atoms other than H it is C–C at 3.16 Å.", "The formation energy is relative to N₂ molecules, H₂ molecules, antiferromagnetic δ-Mn (lower in r²SCAN+rVV10 than its usual form), graphite, O₂ molecules and orthorhombic S₈.", "The MnS in the mixture lies 13 meV per atom below its usual form, which is in space group Fm-3m (COD 9008675).", "The magnetic order is undecided, since the lowest states are too close to rank with confidence.", "The gap depends on the order: in r²SCAN+rVV10 and on the same k-points, another state, with opposed spins and no net moment, has a gap that is 0.06 eV wider.", "The band gap runs from the top of the valence bands at the zone-boundary point k = (0.5, 0, 0.5) in the majority spin to the bottom of the conduction bands at a point near k = (0.22, 0.19, 0.12) in the other. The least direct gap within one spin lies at the zone-boundary point k = (0.5, 0.5, 0.5). Here k is in the reciprocal axes of the conventional cell."]}, "run_times": {"relaxation_and_ground_state": ["The learned potential PET-OMat, first guess at the structure, which DFT may not use (55 atoms): 34 s on 4 vCPUs (AMD EPYC).", "r²SCAN+rVV10 single point, 38 runs (spin-polarised): from 12 s (55 atoms, 24 k-points, light settings) to 1.8 min (55 atoms, 96 k-points) on 16 vCPUs (Intel Xeon), summing to 18 min.", "r²SCAN+rVV10 relaxation, 13 runs (spin-polarised): from 12 s (55 atoms, 12 k-points, 2 steps) to 3.0 min (110 atoms, 12 k-points, 19 steps) on 16 vCPUs (Intel Xeon), summing to 15 min.", "r²SCAN+rVV10 single point with band energies, 2 runs (55 atoms, 96 k-points, spin-polarised): 71 s (bands at 62 k-points) and 82 s (bands at 94 k-points) on 16 vCPUs (Intel Xeon).", "Together these used 9.5 vCPU-hours."]}}